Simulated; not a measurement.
{"formula": "Ag3Zn4", "space_group": "P6_3/m", "property": "electric field gradients and quadrupole couplings", "method": {"name": "r²SCAN", "program": "dft", "known_error": "In our tests on 74 crystals, 83 quadrupole couplings of various elements lay typically 10% from the measured ones, and within 25% four times in five, though small ones can be far off."}, "notes": ["The gradients are for atoms at rest. Vzz is the tensor's principal value of largest size. A coupling is the size of eQVzz/h, for the isotope's tabulated quadrupole moment Q (Stone, IAEA, INDC(NDS)-0833, 2021). A site's number counts its element's sites in the structure's order."], "caution": "Some of these results are doubtful; see the notes after them.", "values": {"sites": {"Ag": {"Vzz_1e21_V_per_m2": -1.31, "asymmetry": 0.81}, "Zn1": {"Vzz_1e21_V_per_m2": -1.06, "asymmetry": 0.0, "Vzz_axis": "along c", "isotope": "67Zn", "quadrupole_coupling_size_MHz": 3.14, "highest_NQR_line_MHz": 0.942}, "Zn2": {"Vzz_1e21_V_per_m2": 1.12, "asymmetry": 0.82, "Vzz_axis": "at right angles to c", "isotope": "67Zn", "quadrupole_coupling_size_MHz": 3.29, "highest_NQR_line_MHz": 0.897}}}, "structure": {"cell": {"a": 7.436, "c": 4.491}, "sites": [["Ag", "6h", 0.461, 0.093, 0.25], ["Zn", "2c", "1/3", "2/3", 0.25], ["Zn", "6h", 0.0456, 0.8129, 0.25]], "relaxed_in": "r²SCAN", "starting_structure": "a calculated one from the Open Quantum Materials Database"}, "ground_state": {"method": "r²SCAN", "program": "dft", "energy_above_hull_meV_per_atom": 18, "magnetic_order": "none"}, "notes_on_the_results": {"notes": ["At Zn1, a coarser mesh of k-points changes the gradient by 6%.", "At Ag, a coarser mesh of k-points may change the gradient by up to a quarter, or by 0.04 × 10²¹ V/m² where it is small.", "Where the asymmetry is near 1, Vzz's sign and axis say little."]}, "run_times": {"this_property": ["r²SCAN single point with electric field gradients, 2 runs (14 atoms): 11 s (539 k-points) and 17 s (1,050 k-points) on 16 vCPUs (AMD EPYC)."]}}